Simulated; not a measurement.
{"formula": "NbPdGa", "space_group": "I4mm", "property": "plasma frequency and Fermi velocity", "method": {"name": "r²SCAN", "program": "The DFT code and BoltzTraP2 26.3.1", "known_error": "In our tests on 28 metals, its plasma frequencies missed the measured ones by 13% in the median and were mostly too high, most of all in the magnets Fe and FeSn, at 1.7 and 2.6 times the measured."}, "notes": ["BoltzTraP2 interpolated the bands from 351 irreducible k-points. The sums over the Fermi surface are at 300 K, without spin–orbit coupling. The plasma frequency is Drude's, unscreened. All electrons are taken to have one mean free path λ, which isn't calculated. Correlations that make electrons heavier are left out."], "structure": {"cell": {"a": 2.907, "c": 11.008}, "sites": [["Nb", "2a", 0, 0, 0], ["Pd", "2a", 0, 0, 0.3168], ["Ga", "2a", 0, 0, 0.6704]], "relaxed_in": "r²SCAN", "starting_structure": "a calculated one from the Alexandria database"}, "values": {"plasma_frequency_eV": 4.57, "rms_fermi_velocity_1e5_m_per_s": 5.49, "resistivity_times_mean_free_path_1e-16_ohm_m2": 14.3, "lowest_plasma_frequency_eV": 4.0, "highest_plasma_frequency_eV": 4.84, "resistivity_times_mean_free_path_along_best_axis_1e-16_ohm_m2": 11.9, "resistivity_times_mean_free_path_along_worst_axis_1e-16_ohm_m2": 24.2}, "ground_state": {"method": "r²SCAN", "program": "dft", "energy_above_hull_meV_per_atom": 52, "magnetic_order": "none"}, "notes_on_the_results": {"notes": ["The plasma frequency is 4.84 eV in the ab plane and 4.00 along c, with a root mean square of 4.57. On their own k-mesh, these sums have 0.41 states per eV and atom at the Fermi level.", "The resistivity times λ is 11.9 × 10⁻¹⁶ Ω m² in the ab plane and 24.2 along c, with a harmonic mean of 14.3."]}, "run_times": {"this_property": ["r²SCAN single point with band energies, 3 runs (3 atoms, 1,125 k-points): from 10 s (bands at 161 k-points) to 13 s (bands at 320 k-points) on 4 vCPUs (AMD EPYC), summing to 36 s.", "BoltzTraP2, band interpolation and Boltzmann transport, 2 runs (3 atoms, 2 bands): 7 s (161 irreducible k-points) and 7 s (351 irreducible k-points) on 4 vCPUs (AMD EPYC).", "Together these used 3.3 vCPU-minutes."]}}